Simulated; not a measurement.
{"formula": "NaEuCu2F8", "space_group": "I422", "property": "magnetic ground state among collinear orders", "method": {"name": "r²SCAN+U (U = 3 eV on Cu)", "program": "dft", "known_error": "It can choose the wrong order, or give one to a crystal that really has none, and on three antiferromagnets of divalent Cu in our tests, r²SCAN with a U made the strongest coupling 1.3 to 1.9 times the measured one. Its competing phases and elements may have used any of our builds. Put on one zero, their energies agreed within 0.13 meV per atom in nine of ten, but about one magnetic run in fifty ended in another state."}, "notes": ["The moments are spins alone, and a site's is that within a sphere whose radius is about 0.4 of its atom's shortest bond.", "r²SCAN puts Eu's filled 4f levels too high, which narrows the gap of a compound of divalent Eu or closes it, and its volume can be 5% too small. It also binds trivalent Eu too weakly, by about 0.6 eV for each Eu atom beyond its usual error, in our test against measurement.", "Beside the open 4f shell of trivalent Ce, Eu or Yb, the gap in r²SCAN+U usually opens at the 4f levels, and was 4 to 8 times too narrow in our tests on five oxides."], "caution": "Some of these results are doubtful; see the notes after them.", "structure": {"cell": {"a": 5.384, "c": 10.38}, "sites": [["Na", "2a", 0, 0, 0], ["Eu", "2b", 0, 0, 0.5], ["Cu", "4d", 0, 0.5, 0.25], ["F", "16k", 0.1744, 0.314, 0.6237]], "relaxed_in": "r²SCAN+U (U = 3 eV on Cu)", "starting_structure": "a calculated one from the Materials Project"}, "values": {"magnetic_order": "ferromagnetic", "kind_of_order_is_decided_in_this_method": true, "net_moment_μB_per_formula_unit": 8.0, "magnetisation_T": 0.62, "site_moments_μB": {"Eu": 5.92, "Cu": 0.79, "F": 0.04}, "list_of_orders": [{"order": "parallel spins", "energy_meV_per_magnetic_atom": 0}, {"order": "spins opposed in half of the Cu–Cu pairs at 3.81 Å and half at 5.19 Å", "energy_meV_per_magnetic_atom": 1.2}, {"order": "spins opposed in none of the Cu–Cu pairs at 3.81 Å and all at 5.19 Å", "energy_meV_per_magnetic_atom": 2.3}, {"order": "spins opposed in half of the Cu–Cu pairs at 3.81 Å and none at 5.19 Å", "energy_meV_per_magnetic_atom": 2.4}, {"order": "spins opposed in all of the Cu–Cu pairs at 3.81 Å and none at 5.19 Å", "energy_meV_per_magnetic_atom": 2.5}, {"order": "Cu opposed to Eu", "energy_meV_per_magnetic_atom": 5.2}]}, "ground_state": {"method": "r²SCAN+U", "program": "dft", "energy_above_hull_meV_per_atom": 0}, "notes_on_the_results": {"notes": ["By their coarse meshes of k-points, the list's energies can be several meV off.", "Its Eu has a moment of about 6 μB, which marks it as trivalent, or nearly so. The real trivalent ion has no moment in its ground state, since its orbital moment, which is left out here, cancels its spin. r²SCAN+U also puts its one empty majority-spin 4f level at or just above the Fermi level, which closes any real gap or makes it far too narrow.", "This is the lowest state found from ten collinear starts. The list's distances and energies, per Eu or Cu atom, are from rougher runs with fewer k-points, on the structure relaxed from parallel spins. With the full k-points, and relaxed only where that promised a gain, the best other state lies 1.2 meV per Eu or Cu atom higher. The list leaves out further states, from +2.4 up.", "The electrons with a U may settle in several states, and this is the lowest that a search found in this cell."]}}